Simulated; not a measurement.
{"series": "Cr through openings in monolayer 1T-PtSe₂", "what_changes": "the opening", "about": "These values are gathered from the members' own records, and the series may have further members that aren't given here. A pair of members is compared in the methods that have both. The methods disagree on it if two put it in opposite orders, each by more than any stated margin, and it's otherwise too close to tell if one is within that margin. Signs are counted likewise. A percentage is null where the mean size is within the margin. Agreement between methods doesn't show that they're right.", "quantities": [{"quantity": "the barrier for one neutral atom to pass through, from where it lands on the upper face (0 where it falls into the opening; a low one can hide a deep trap, as it leaves out the energy to get away), in eV", "methods_and_checks": ["Plane-wave PAW DFT in our DFT code, on a neutral, free-standing sheet. r²SCAN+rVV10 (in TaS₂ and NbS₂, rev-vdW-DF2) relaxed the minima and paths, which the learned potential PET-MAD-S 1.6 proposed, and the other functionals are single points at its structures. The barriers are unchecked, as we found no measured one for a metal's passage through a known opening. Against related measurements, mostly on supported sheets or bulk crystals, r²SCAN+rVV10 missed two of our marks. Taking a top under the free atom's energy plus 0.3 eV as passable, it gave 4 of 5 reported outcomes (3 of them inferred with DFT's help), but not the only one that was blocked, Au at bilayer silica. For K on graphene it gave a binding 46% (0.46 eV) stronger, and a height just over 7% lower, than those on graphite, against marks of 25% and 7%. It met our marks on 6 bond lengths in graphene's holes (1.2% off on average; 4 are EXAFS fits of N-doped carbon powders) and on adatoms' sites and magnetism (5 of 6 right, but not Co's site). The search can miss a lower path or minimum. A second one, with other random starts and twice the effort, moved 5 of 58 random cases' barriers by over 0.1 eV: one down by 0.4 eV (53%), and four up by 8 to 14%. Another learned potential led DFT to a barrier over 0.1 eV lower in 2 of 27 (by 4 to 5%), and to such a deeper minimum in 1 of 28 (by 7% of its binding). Cells about twice as large moved 10 barriers by 0.05 eV on average (1.5% of their mean, but 45% of the smallest), and their binding energies by up to 7%, though the cases that depend most on the k-mesh weren't among them. In 4 cases VASP, on the same structures, differed by up to 0.02 eV in the barrier (at most 8%) and up to 0.13 eV in the binding energy (29% of that one)."], "members": [{"member": "no defect", "note": "A trap lies on the path, out of which the atom has to climb about 1.2 eV in r²SCAN+rVV10, more than the barrier from above. In r²SCAN+rVV10 the cell's moment is 6 μB at the upper landing and 2 at the top, so the barrier assumes that the spin changes freely on the way. The finer k-mesh moved r²SCAN+rVV10's barrier from 0.46 to 0.65 eV, so it probably depends on the cell's size too.", "r²SCAN+rVV10": 0.65, "HSE06+rVV10": 1.19, "rev-vdW-DF2": 0.12, "RPBE": 0.22}, {"member": "one Pt vacancy", "note": "From above the atom relaxes as far as it does from below, so no barrier was found on the way in. What holds it back is the depth of its minimum. Another drop stopped further out, at a height of 0.6 Å and 2.9 eV higher in r²SCAN+rVV10, and the hop in from there wasn't climbed. From below, another drop stopped further out, at a height of -1.4 Å and 3.5 eV higher in r²SCAN+rVV10, and the hop in from there wasn't climbed. In r²SCAN+rVV10 the opening holds the atom 5.7 eV more tightly than the perfect sheet does, so getting away costs more than passing. The finer k-mesh moved r²SCAN+rVV10's binding energy from 7.01 to 7.40 eV, so it probably depends on the cell's size too.", "r²SCAN+rVV10": 0.0}, {"member": "one Se vacancy in the upper face", "r²SCAN+rVV10": 2.1, "HSE06+rVV10": 2.15, "rev-vdW-DF2": 1.93, "RPBE": 1.78}, {"member": "two Se vacancies, one in each face and as close as they can be", "note": "A trap lies on the path, out of which the atom has to climb about 1.5 eV in r²SCAN+rVV10, more than the barrier from above. In r²SCAN+rVV10 the opening holds the atom 2.0 eV more tightly than the perfect sheet does, so getting away costs more than passing. The finer k-mesh moved r²SCAN+rVV10's barrier from 0.71 to 0.48 eV, so it probably depends on the cell's size too.", "r²SCAN+rVV10": 0.48, "HSE06+rVV10": 0.5, "rev-vdW-DF2": 0.42, "RPBE": 0.32}], "agreement": {"margin": 0.1, "all methods": {"on_each_member's_sign": {"agree": 3, "disagree": 0}, "on_each_pair's_order": {"agree": 2, "disagree": 1}}, "HSE06+rVV10 against r²SCAN+rVV10": {"on_each_member's_sign": {"agree": 3, "disagree": 0}, "on_each_pair's_order": {"agree": 3, "disagree": 0}, "mean_difference": 0.203, "mean_absolute_difference_as_percent_of_the_mean_size": 18.9, "mean_absolute_difference_in_changes_between_members_as_percent_of_their_mean_size": 32.1}, "rev-vdW-DF2 against r²SCAN+rVV10": {"on_each_member's_sign": {"agree": 3, "disagree": 0}, "on_each_pair's_order": {"agree": 2, "disagree": 1}, "mean_difference": -0.253, "mean_absolute_difference_as_percent_of_the_mean_size": 23.5, "mean_absolute_difference_in_changes_between_members_as_percent_of_their_mean_size": 29.0}, "RPBE against r²SCAN+rVV10": {"on_each_member's_sign": {"agree": 3, "disagree": 0}, "on_each_pair's_order": {"agree": 2, "disagree": 0, "too_close_to_tell": 1}, "mean_difference": -0.303, "mean_absolute_difference_as_percent_of_the_mean_size": 28.2, "mean_absolute_difference_in_changes_between_members_as_percent_of_their_mean_size": 16.7}}}, {"quantity": "the atom's binding energy in the deepest minimum that was found at the opening with the sheet's atoms in their places, from the free atom (positive where it binds), in eV", "methods_and_checks": ["Plane-wave PAW DFT in our DFT code, on a neutral, free-standing sheet. r²SCAN+rVV10 (in TaS₂ and NbS₂, rev-vdW-DF2) relaxed the minima and paths, which the learned potential PET-MAD-S 1.6 proposed, and the other functionals are single points at its structures. The barriers are unchecked, as we found no measured one for a metal's passage through a known opening. Against related measurements, mostly on supported sheets or bulk crystals, r²SCAN+rVV10 missed two of our marks. Taking a top under the free atom's energy plus 0.3 eV as passable, it gave 4 of 5 reported outcomes (3 of them inferred with DFT's help), but not the only one that was blocked, Au at bilayer silica. For K on graphene it gave a binding 46% (0.46 eV) stronger, and a height just over 7% lower, than those on graphite, against marks of 25% and 7%. It met our marks on 6 bond lengths in graphene's holes (1.2% off on average; 4 are EXAFS fits of N-doped carbon powders) and on adatoms' sites and magnetism (5 of 6 right, but not Co's site). The search can miss a lower path or minimum. A second one, with other random starts and twice the effort, moved 5 of 58 random cases' barriers by over 0.1 eV: one down by 0.4 eV (53%), and four up by 8 to 14%. Another learned potential led DFT to a barrier over 0.1 eV lower in 2 of 27 (by 4 to 5%), and to such a deeper minimum in 1 of 28 (by 7% of its binding). Cells about twice as large moved 10 barriers by 0.05 eV on average (1.5% of their mean, but 45% of the smallest), and their binding energies by up to 7%, though the cases that depend most on the k-mesh weren't among them. In 4 cases VASP, on the same structures, differed by up to 0.02 eV in the barrier (at most 8%) and up to 0.13 eV in the binding energy (29% of that one)."], "members": [{"member": "no defect", "note": "In its deepest minimum the guest has taken the site of one Pt, which it has pushed 1.9 Å away. That minimum still counts, as that atom keeps at least half of its bonds. The finer k-mesh moved r²SCAN+rVV10's barrier from 0.46 to 0.65 eV, so it probably depends on the cell's size too.", "r²SCAN+rVV10": 2.48, "HSE06+rVV10": 1.88, "rev-vdW-DF2": 2.76, "RPBE": 2.28}, {"member": "one Pt vacancy", "note": "The finer k-mesh moved r²SCAN+rVV10's binding energy from 7.01 to 7.40 eV, so it probably depends on the cell's size too.", "r²SCAN+rVV10": 7.4, "HSE06+rVV10": 7.14, "rev-vdW-DF2": 6.9, "RPBE": 6.31}, {"member": "one Se vacancy in the upper face", "note": "In r²SCAN+rVV10 a minimum with an atom of the sheet out of its place lies 0.21 eV deeper.", "r²SCAN+rVV10": 3.59, "HSE06+rVV10": 3.44, "rev-vdW-DF2": 3.49, "RPBE": 2.76}, {"member": "two Se vacancies, one in each face and as close as they can be", "note": "In r²SCAN+rVV10 a minimum with an atom of the sheet out of its place lies 0.81 eV deeper. The finer k-mesh moved r²SCAN+rVV10's barrier from 0.71 to 0.48 eV, so it probably depends on the cell's size too.", "r²SCAN+rVV10": 3.7, "HSE06+rVV10": 3.54, "rev-vdW-DF2": 3.56, "RPBE": 2.85}], "agreement": {"margin": 0.1, "all methods": {"on_each_member's_sign": {"agree": 4, "disagree": 0}, "on_each_pair's_order": {"agree": 5, "disagree": 0, "too_close_to_tell": 1}}, "HSE06+rVV10 against r²SCAN+rVV10": {"on_each_member's_sign": {"agree": 4, "disagree": 0}, "on_each_pair's_order": {"agree": 5, "disagree": 0, "too_close_to_tell": 1}, "mean_difference": -0.293, "mean_absolute_difference_as_percent_of_the_mean_size": 6.8, "mean_absolute_difference_in_changes_between_members_as_percent_of_their_mean_size": 9.8}, "rev-vdW-DF2 against r²SCAN+rVV10": {"on_each_member's_sign": {"agree": 4, "disagree": 0}, "on_each_pair's_order": {"agree": 5, "disagree": 0, "too_close_to_tell": 1}, "mean_difference": -0.115, "mean_absolute_difference_as_percent_of_the_mean_size": 5.9, "mean_absolute_difference_in_changes_between_members_as_percent_of_their_mean_size": 16.0}, "RPBE against r²SCAN+rVV10": {"on_each_member's_sign": {"agree": 4, "disagree": 0}, "on_each_pair's_order": {"agree": 5, "disagree": 0, "too_close_to_tell": 1}, "mean_difference": -0.743, "mean_absolute_difference_as_percent_of_the_mean_size": 17.3, "mean_absolute_difference_in_changes_between_members_as_percent_of_their_mean_size": 18.1}}}]}